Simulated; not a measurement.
{"formula": "C8H3ClN3OS4", "space_group": "Pna2_1", "property": "orbital make-up of the electronic states", "method": {"name": "r²SCAN+rVV10, with Löwdin's projections of the states", "program": "our DFT code", "known_error": "In our tests on 61 crystals, our DFT code and VASP agreed within 0.05 eV on a centre and 1 point on a share nine times in ten, but another choice of orbitals often changes a share by 10 to 60% of itself, and typically moves a centre by 0.1 eV, or by 0.3 for an early metal's d and 0.7 for a metal's p."}, "notes": ["Our DFT code projects the states on free atoms' orbitals, made orthogonal by Löwdin's method, and our own script averages over energy, so counts and shares are approximate.", "A shell's centre is the mean energy of the middle 80% of its filled states, over all its element's atoms, and its marks are the means around their 10% and 90% points. Its count includes its share of the bonds, so a formally empty shell has one too.", "Energies are from the Fermi level, and states are counted down to −12 eV. A shell may have gaps between its marks, so its centre is a mean and needn't be a level. Weight in a distant band can pull a mark far out, and the centre too.", "Densities of states are of both spins, and are converged to about 5%, except beside narrow peaks and in dips. Those at the Fermi level are averaged over about 0.1 eV, so beside a steep edge they take in its tail.", "The rest of the states lies in shells that aren't named, such as most elements' outer s, or in no orbital, as between the atoms.", "The remaining notes are on the crystal's structure and ground state.", "Without a U, r²SCAN+rVV10 can turn an insulating salt or complex with moments into a metal."], "caution": "Some of these results are doubtful; see the notes after them.", "structure": {"cell": {"a": 9.129, "b": 23.271, "c": 5.256}, "sites": [["C", "4a", 0.1093, 0.1681, 0], ["C", "4a", 0.1337, 0.1102, 0.0455], ["C", "4a", 0.1809, 0.2118, 0.1482], ["C", "4a", 0.1767, 0.4005, 0.1964], ["C", "4a", 0.1969, 0.6356, 0.893], ["C", "4a", 0.2189, 0.6969, 0.854], ["C", "4a", 0.2309, 0.0941, 0.2361], ["C", "4a", 0.2346, 0.8802, 0.9042], ["H", "4a", 0.1264, 0.9002, 0.8954], ["H", "4a", 0.2238, 0.8335, 0.8894], ["H", "4a", 0.2135, 0.391, 0.5854], ["O", "4a", 0.1581, 0.7344, 0.9875], ["N", "4a", 0.106, 0.4163, 0.028], ["N", "4a", 0.1097, 0.6169, 0.0786], ["N", "4a", 0.1506, 0.2661, 0.094], ["S", "4a", 0.0075, 0.8068, 0.2719], ["S", "4a", 0.0378, 0.2783, 0.8664], ["S", "4a", 0.0924, 0.5482, 0.1053], ["S", "4a", 0.228, 0.5236, 0.8017], ["Cl", "4a", 0.0418, 0.0585, 0.8716]], "relaxed_in": "r²SCAN+rVV10", "starting_structure": "a measured one from the Crystallography Open Database"}, "values": {"filled_shells": {"C 2p": {"electrons_per_atom": 2.4, "centre_eV": -6.95, "lower_mark_eV": -10.5, "upper_mark_eV": -3.2}, "H 1s": {"electrons_per_atom": 0.6, "centre_eV": -7.33, "lower_mark_eV": -9.1, "upper_mark_eV": -4.5}, "O 2p": {"electrons_per_atom": 4.6, "centre_eV": -4.62, "lower_mark_eV": -8.1, "upper_mark_eV": -2.1}, "N 2p": {"electrons_per_atom": 3.4, "centre_eV": -5.19, "lower_mark_eV": -8.3, "upper_mark_eV": -3.5}, "S 3p": {"electrons_per_atom": 3.5, "centre_eV": -5.36, "lower_mark_eV": -8.9, "upper_mark_eV": -2.5}, "Cl 3p": {"electrons_per_atom": 5.0, "centre_eV": -5.51, "lower_mark_eV": -8.6, "upper_mark_eV": -3.7}}, "states_at_the_fermi_level_per_eV_per_atom": 0.14, "mean_states_per_eV_per_atom_in_ranges_from_the_fermi_level": {"−1.5 to 0 eV": 0.063, "−0.3 to 0 eV": 0.13, "0 to 0.3 eV": 0.17, "0 to 1.5 eV": 0.1}, "shares_at_the_fermi_level_percent": {"S 3p": 37, "N 2p": 26, "C 2p": 25, "O 2p": 8, "the rest": 4}, "states_at_the_fermi_level_per_eV_per_atom_of_its_element": {"C 2p": 0.09, "H 1s": 0.0, "O 2p": 0.23, "N 2p": 0.25, "S 3p": 0.26, "Cl 3p": 0.013}}, "ground_state": {"method": "r²SCAN+rVV10", "program": "our DFT code", "energy_above_hull_meV_per_atom": 352, "magnetic_order": "ferromagnetic", "kind_of_order_is_decided_in_this_method": false}, "notes_on_the_results": {"notes": ["What a shell has below the lowest energy that is counted, as in the 2s bands of N, O and F, is left out, so its count can be short. That limit may run through a band here, so the marks and centres of C 2p may depend on it.", "Within 1.5 eV of the Fermi level the density of states, per eV and atom and averaged over about 0.1 eV, is highest (0.25) at the lower end of that range. Unaveraged, it is under 0.002, as in a gap or a very light band, from about −1.22 to −0.52 eV.", "The remaining notes are on the crystal's structure and ground state.", "Its volume ends 6% smaller than in the measured structure from which it began. The calculation leaves out thermal and zero-point expansion.", "The magnetic order is undecided, since a rougher run with opposed spins, which are slight within the atomic spheres, ended near or below parallel spins and wasn't followed up. DFT often gives a metal weak moments that the real one lacks, so this one's may not be real."]}, "run_times": {"this_property": ["Our DFT code, r²SCAN+rVV10 single point with density of states (80 atoms, 84 k-points, 312-point k-mesh for the density of states, spin-polarised): 31 min on 16 vCPUs (Intel Xeon)."]}}